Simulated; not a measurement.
{"formula": "Ti3InGa2", "space_group": "P4/mmm", "property": "orbital make-up of the electronic states", "method": {"name": "r²SCAN, with Löwdin's projections of the states", "program": "our DFT code", "known_error": "In our tests on 61 crystals, our DFT code and VASP agreed within 0.05 eV on a centre and 1 point on a share nine times in ten, but another choice of orbitals often changes a share by 10 to 60% of itself, and typically moves a centre by 0.1 eV, or by 0.3 for an early metal's d and 0.7 for a metal's p."}, "notes": ["Our DFT code projects the states on free atoms' orbitals, made orthogonal by Löwdin's method, and our own script averages over energy, so counts and shares are approximate.", "A shell's centre is the mean energy of the middle 80% of its filled states, over all its element's atoms, and its marks are the means around their 10% and 90% points. Its count includes its share of the bonds, so a formally empty shell has one too.", "Energies are from the Fermi level, and states are counted down to −17 eV. A shell may have gaps between its marks, so its centre is a mean and needn't be a level. Weight in a distant band can pull a mark far out, and the centre too.", "Densities of states are of both spins, and are converged to about 5%, except beside narrow peaks and in dips. Those at the Fermi level are averaged over about 0.1 eV, so beside a steep edge they take in its tail.", "The rest of the states lies in shells that aren't named, such as most elements' outer s, or in no orbital, as between the atoms. Most metals' empty p shells aren't projected on, so their neighbours' counts and shares take in part of that weight.", "These states are calculated without spin–orbit coupling, which would split In 5p."], "values": {"filled_shells": {"Ti 3d": {"electrons_per_atom": 3.0, "centre_eV": -1.43, "lower_mark_eV": -4.4, "upper_mark_eV": -0.3}, "In 5s": {"electrons_per_atom": 1.0, "centre_eV": -6.42, "lower_mark_eV": -9.3, "upper_mark_eV": -2.8}, "In 5p": {"electrons_per_atom": 2.4, "centre_eV": -3.28, "lower_mark_eV": -7.6, "upper_mark_eV": -1.0}, "Ga 4s": {"electrons_per_atom": 1.1, "centre_eV": -7.03, "lower_mark_eV": -9.5, "upper_mark_eV": -3.6}, "Ga 4p": {"electrons_per_atom": 2.4, "centre_eV": -3.23, "lower_mark_eV": -7.5, "upper_mark_eV": -1.2}}, "states_at_the_fermi_level_per_eV_per_atom": 0.6, "mean_states_per_eV_per_atom_in_ranges_from_the_fermi_level": {"−1.5 to 0 eV": 0.71, "−0.3 to 0 eV": 0.71, "0 to 0.3 eV": 0.64, "0 to 1.5 eV": 0.77}, "shares_at_the_fermi_level_percent": {"Ti 3d": 84, "Ga 4p": 7, "In 5p": 3, "the rest": 5}, "states_at_the_fermi_level_per_eV_per_atom_of_its_element": {"Ti 3d": 1.01, "In 5s": 0.012, "In 5p": 0.12, "Ga 4s": 0.006, "Ga 4p": 0.12}}, "structure": {"cell": {"a": 2.878, "c": 12.035}, "sites": [["Ti", "1a", 0, 0, 0], ["Ti", "2g", 0, 0, 0.3129], ["In", "1d", 0.5, 0.5, 0.5], ["Ga", "2h", 0.5, 0.5, 0.1582]], "relaxed_in": "r²SCAN", "starting_structure": "a calculated one from the Alexandria database"}, "ground_state": {"method": "r²SCAN", "program": "our DFT code", "energy_above_hull_meV_per_atom": 23, "magnetic_order": "none"}, "notes_on_the_results": {"notes": ["Within 1.5 eV of the Fermi level the density of states, per eV and atom and averaged over about 0.1 eV, is highest (1.28) at the upper end of that range. Within 1.5 eV of the Fermi level it is lowest (0.45) at −1.20 eV."]}, "run_times": {"this_property": ["Our DFT code, r²SCAN single point with density of states (6 atoms, 432 k-points, 3,174-point k-mesh for the density of states): 32 s on 4 vCPUs (AMD EPYC)."]}}